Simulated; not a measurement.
{"formula": "Cu2SbTe", "space_group": "P-6m2", "property": "orbital make-up of the electronic states", "method": {"name": "r²SCAN, with Löwdin's projections of the states", "program": "our DFT code", "known_error": "In our tests on 61 crystals, our DFT code and VASP agreed within 0.05 eV on a centre and 1 point on a share nine times in ten, but another choice of orbitals often changes a share by 10 to 60% of itself, and typically moves a centre by 0.1 eV, or by 0.3 for an early metal's d and 0.7 for a metal's p."}, "notes": ["Our DFT code projects the states on free atoms' orbitals, made orthogonal by Löwdin's method, and our own script averages over energy, so counts and shares are approximate.", "A shell's centre is the mean energy of the middle 80% of its filled states, over all its element's atoms, and its marks are the means around their 10% and 90% points. Its count includes its share of the bonds, so a formally empty shell has one too.", "Energies are from the Fermi level, and states are counted down to −12 eV, or −17 for Sb 5s, Sb 5p, Te 5s and Te 5p. A shell may have gaps between its marks, so its centre is a mean and needn't be a level. Weight in a distant band can pull a mark far out, and the centre too.", "Densities of states are of both spins, and are converged to about 5%, except beside narrow peaks and in dips. Those at the Fermi level are averaged over about 0.1 eV, so beside a steep edge they take in its tail.", "The rest of the states lies in shells that aren't named, such as most elements' outer s, or in no orbital, as between the atoms. Most metals' empty p shells aren't projected on, so their neighbours' counts and shares take in part of that weight.", "These states are calculated without spin–orbit coupling, which would split Sb 5p and Te 5p."], "values": {"filled_shells": {"Cu 3d": {"electrons_per_atom": 9.7, "centre_eV": -3.42, "lower_mark_eV": -4.5, "upper_mark_eV": -2.3}, "Sb 5s": {"electrons_per_atom": 1.8, "centre_eV": -9.41, "lower_mark_eV": -11.0, "upper_mark_eV": -3.1}, "Sb 5p": {"electrons_per_atom": 3.5, "centre_eV": -3.48, "lower_mark_eV": -6.4, "upper_mark_eV": -0.4}, "Te 5s": {"electrons_per_atom": 1.9, "centre_eV": -11.98, "lower_mark_eV": -13.1, "upper_mark_eV": -5.9}, "Te 5p": {"electrons_per_atom": 4.4, "centre_eV": -3.91, "lower_mark_eV": -6.5, "upper_mark_eV": -1.1}}, "states_at_the_fermi_level_per_eV_per_atom": 0.43, "mean_states_per_eV_per_atom_in_ranges_from_the_fermi_level": {"−1.5 to 0 eV": 0.43, "−0.3 to 0 eV": 0.47, "0 to 0.3 eV": 0.4, "0 to 1.5 eV": 0.42}, "shares_at_the_fermi_level_percent": {"Sb 5p": 46, "Te 5p": 22, "Cu 3d": 17, "Te 5s": 2, "Sb 5s": 2, "the rest": 11}, "states_at_the_fermi_level_per_eV_per_atom_of_its_element": {"Cu 3d": 0.15, "Sb 5s": 0.033, "Sb 5p": 0.8, "Te 5s": 0.038, "Te 5p": 0.38}}, "structure": {"cell": {"a": 4.185, "c": 5.26}, "sites": [["Cu", "2g", 0, 0, 0.2422], ["Sb", "1c", "1/3", "2/3", 0], ["Te", "1f", "2/3", "1/3", 0.5]], "relaxed_in": "r²SCAN", "starting_structure": "a calculated one from the Alexandria database"}, "ground_state": {"method": "r²SCAN", "program": "our DFT code", "energy_above_hull_meV_per_atom": 103, "magnetic_order": "none"}, "notes_on_the_results": {"notes": ["Within 1.5 eV of the Fermi level the density of states, per eV and atom and averaged over about 0.1 eV, is highest (0.56) at −1.45 eV. Within 1.5 eV of the Fermi level it is lowest (0.30) at −0.80 eV."]}, "run_times": {"this_property": ["Our DFT code, r²SCAN single point with density of states (4 atoms, 700 k-points, 4,212-point k-mesh for the density of states): 41 s on 4 vCPUs (Intel Xeon)."]}}